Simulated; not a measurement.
{"formula": "C2H3O3PPb", "space_group": "R-3", "property": "electric field gradients and quadrupole couplings", "method": {"name": "r²SCAN+rVV10", "program": "dft", "known_error": "In our tests on 74 crystals, 83 quadrupole couplings of various elements lay typically 10% from the measured ones, and within 25% four times in five, though small ones can be far off."}, "notes": ["The gradients are for atoms at rest. Vzz is the tensor's principal value of largest size. A coupling is the size of eQVzz/h, for the isotope's tabulated quadrupole moment Q (Stone, IAEA, INDC(NDS)-0833, 2021). A site's number counts its element's sites in the structure's order.", "Spin–orbit coupling is left out, which can move the gradients at and beside Pb. In our tests it moved some heavy elements' by next to nothing, and Bi's in Bi₂Se₃ by over half.", "We haven't compared a gradient at Pb with measurement, so the known error doesn't cover it.", "Our tests had no ²H. Where water or a CH₃, NH₃ or NH₄ group turns, a measured coupling is an average, and can be far smaller.", "The remaining notes are on the crystal's structure and ground state.", "The gap in r²SCAN+rVV10 is typically 20 to 30% too narrow, by our tests."], "values": {"sites": {"Pb": {"Vzz_1e21_V_per_m2": -20.9, "asymmetry": 0.3}, "H1": {"Vzz_1e21_V_per_m2": 2.94, "asymmetry": 0.04, "isotope": "2H", "quadrupole_coupling_size_MHz": 0.203, "highest_NQR_line_MHz": 0.154}, "H2": {"Vzz_1e21_V_per_m2": 2.85, "asymmetry": 0.03, "isotope": "2H", "quadrupole_coupling_size_MHz": 0.197, "highest_NQR_line_MHz": 0.149}, "H3": {"Vzz_1e21_V_per_m2": 2.8, "asymmetry": 0.03, "isotope": "2H", "quadrupole_coupling_size_MHz": 0.194, "highest_NQR_line_MHz": 0.147}, "C1": {"Vzz_1e21_V_per_m2": 3.37, "asymmetry": 0.33}, "C2": {"Vzz_1e21_V_per_m2": 3.16, "asymmetry": 0.39}, "P": {"Vzz_1e21_V_per_m2": 0.99, "asymmetry": 0.28}, "O1": {"Vzz_1e21_V_per_m2": 7.65, "asymmetry": 0.52, "Vzz_axis": "towards a neighbouring P", "isotope": "17O", "quadrupole_coupling_size_MHz": 4.74, "highest_NQR_line_MHz": 1.36}, "O2": {"Vzz_1e21_V_per_m2": 8.64, "asymmetry": 0.35, "Vzz_axis": "at 13° to its shortest bond (to P)", "isotope": "17O", "quadrupole_coupling_size_MHz": 5.35, "highest_NQR_line_MHz": 1.57}, "O3": {"Vzz_1e21_V_per_m2": 7.89, "asymmetry": 0.26, "Vzz_axis": "towards a neighbouring P", "isotope": "17O", "quadrupole_coupling_size_MHz": 4.89, "highest_NQR_line_MHz": 1.45}}}, "structure": {"cell": {"a": 19.703, "c": 6.841}, "sites": [["Pb", "18f", 0.0487, 0.4464, 0.3603], ["H", "18f", 0.0267, 0.0761, 0.3141], ["H", "18f", 0.0359, 0.8973, 0.8329], ["H", "18f", 0.0901, 0.8755, 0.3521], ["C", "18f", 0.0174, 0.1212, 0.2505], ["C", "18f", 0.0705, 0.1968, 0.2708], ["P", "18f", 0.0578, 0.4516, 0.8382], ["O", "18f", 0.009, 0.4045, 0.0137], ["O", "18f", 0.0159, 0.761, 0.9468], ["O", "18f", 0.0117, 0.474, 0.6973]], "relaxed_in": "r²SCAN+rVV10", "starting_structure": "a measured one from the Crystallography Open Database"}, "ground_state": {"method": "r²SCAN+rVV10", "program": "dft", "energy_above_hull_meV_per_atom": 142, "magnetic_order": "none"}, "notes_on_the_results": {"notes": ["By Löwdin's projections, O1's p orbital along the axis of Vzz holds 1.55 electrons, and the two across it 1.76 each on average; O2's p orbital along the axis of Vzz holds 1.53 electrons, and the two across it 1.77 each on average; O3's p orbital along the axis of Vzz holds 1.55 electrons, and the two across it 1.77 each on average. These counts move charge from anions to cations, so they compare only between sites with like neighbours, and to about 0.03 electron. In our tests such counts followed large changes of a gradient, but not always those of about 10%."]}, "run_times": {"this_property": ["r²SCAN+rVV10 single point with electric field gradients (60 atoms, 54 k-points): 27 s on 16 vCPUs (AMD EPYC).", "r²SCAN+rVV10 single point (60 atoms, 54 k-points): 35 s on 16 vCPUs (AMD EPYC).", "Together these used 17 vCPU-minutes."]}}